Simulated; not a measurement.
{"formula": "Rb8Br4Cl3", "space_group": "C2/m", "property": "band gap", "method": {"name": "HSE06, without phonons or spin–orbit coupling", "program": "dft", "known_error": "We have no test on such magnets, and in our tests on 44 magnetic insulators of 3d metals HSE06 missed the measured gap by 0.7 eV on average."}, "notes": ["Whether the gap is direct is judged in the zone of the magnetic cell, which is twice as large as the crystal's primitive cell and folds its bands.", "The remaining notes are on the crystal's structure and ground state.", "r²SCAN+rVV10 can choose the wrong magnetic order, or give one to a crystal that really has none."], "structure": {"cell": {"a": 13.466, "b": 13.468, "c": 9.526, "beta": 135}, "sites": [["Rb", "4g", 0, 0.2541, 0], ["Rb", "4h", 0, 0.2478, 0.5], ["Rb", "4i", 0.2518, 0, 0.508], ["Rb", "4i", 0.2522, 0, 0.9958], ["Br", "2a", 0, 0, 0], ["Br", "2d", 0, 0.5, 0.5], ["Br", "4e", 0.25, 0.25, 0], ["Cl", "2b", 0, 0.5, 0], ["Cl", "4f", 0.25, 0.25, 0.5]], "relaxed_in": "r²SCAN+rVV10", "starting_structure": "a calculated one from the Alexandria database"}, "values": {"band_gap_eV": 0.67, "gap_type": "indirect", "least_direct_gap_eV": 0.88}, "ground_state": {"method": "r²SCAN+rVV10", "program": "dft", "energy_above_hull_meV_per_atom": 31, "band_gap_eV": 0.61, "magnetic_order": "antiferromagnetic"}, "notes_on_the_results": {"notes": ["The remaining notes are on the crystal's structure and ground state.", "Each spin is spread over several atoms or lies between them. The spin density's absolute value adds up to 0.95 μB per formula unit, and the moments within atomic spheres, without their signs, to 0.11. The state that counts as parallel spins has a net moment of 1.00 μB per formula unit."]}, "run_times": {"this_property": ["HSE06 single point with band energies (30 atoms, 4 k-points, bands at 3 k-points, spin-polarised): 94 s on 32 vCPUs (Intel Xeon)."]}}